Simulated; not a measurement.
{"formula": "GeSe", "space_group": "Pnma", "property": "effective masses", "method": {"name": "r²SCAN+rVV10 without spin–orbit coupling or phonons, as the bare bands' conductivity masses, averaged over each edge's carriers at 300 K", "program": "The DFT code and BoltzTraP2 26.3.1", "known_error": "In our tests against HSE06 with spin–orbit coupling, r²SCAN's mean masses were 8% off for the electrons of 12 semiconductors and 13% off for the holes of nine, which were mostly too light."}, "notes": ["The layers lie in the bc plane.", "A carrier's mass is the harmonic mean over directions.", "The distance to the next band is the least at one k-point, among the states within 0.1 eV of the edge.", "The remaining notes are on the crystal's structure and ground state.", "A real form can lie above another if it is made at high pressure or temperature. DFT can also misrank two forms, as r²SCAN puts rutile above anatase, and hcp Co above bcc."], "caution": "The crystal's structure or ground state is in some doubt; see the notes after the results.", "values": {"electron_mass_mₑ": 0.26, "electron_masses_by_direction_mₑ": {"along a": 0.099, "along b": 1.2, "along c": 1.3}, "electron_mass_within_layers_mₑ": 1.2, "electron_density_of_states_mass_mₑ": 0.66, "effective_density_of_conduction_states_at_300_K_per_cm3": 1.3e+19, "conduction_bottom_at": "Γ", "distance_to_the_next_conduction_band_eV": 1.28, "hole_mass_mₑ": 1.0, "hole_masses_by_direction_mₑ": {"along a": 0.7, "along c": 1.2, "along b": 1.6}, "hole_mass_within_layers_mₑ": 1.3, "hole_density_of_states_mass_mₑ": 1.3, "effective_density_of_valence_states_at_300_K_per_cm3": 3.8e+19, "valence_top_at": "Γ", "distance_to_the_next_valence_band_eV": 0.36}, "structure": {"cell": {"a": 10.957, "b": 3.798, "c": 4.547}, "sites": [["Ge", "4c", 0.1242, 0.25, 0.1164], ["Se", "4c", 0.3518, 0.25, 0.9896]], "relaxed_in": "r²SCAN+rVV10", "starting_structure": "a measured one from the Crystallography Open Database"}, "ground_state": {"method": "r²SCAN+rVV10", "program": "dft", "energy_above_hull_meV_per_atom": 29, "magnetic_order": "none"}, "notes_on_the_results": {"notes": ["The remaining notes are on the crystal's structure and ground state.", "The crystal lies 29 meV per atom above another structure of this formula, one from Alexandria in space group R-3m.", "At its size, the gap in r²SCAN+rVV10 is typically 20 to 40% too narrow, by our tests, and can be under half the real one."]}, "run_times": {"this_property": ["r²SCAN+rVV10 single point with band energies (8 atoms, 60 k-points, bands at 64 k-points): 12 s on 4 vCPUs (Intel Xeon).", "r²SCAN+rVV10 single point with band energies, 5 runs (8 atoms, 60 k-points): from 7 s (bands at 251 k-points) to 19 s (bands at 320 k-points) on 16 vCPUs, summing to 61 s.", "BoltzTraP2, band interpolation and Boltzmann transport (8 atoms, 4 bands, 812 irreducible k-points): 25 s on 4 vCPUs (Intel Xeon).", "Together these used 19 vCPU-minutes."]}}